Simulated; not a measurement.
{"formula": "Fe3Au2", "space_group": "I4/mmm", "property": "magnetic moments under pressure", "method": {"name": "r²SCAN, from cells of slightly less and more volume with the shape and atoms relaxed, at 0 K", "program": "dft", "known_error": "In our tests of r²SCAN on three strongly magnetic metals, the net moment's fall with pressure was within 12% of the measured one in two of them, but three times too small in YFe₂, and in 29 crystals whose d ln m/d ln V was 1 or more, another meta-GGA found no magnetic order in half, and typically differed by a factor of two in the rest."}, "notes": ["The values leave out spin–orbit coupling.", "The remaining notes are on the crystal's structure and ground state.", "r²SCAN puts the magnetic metals Cr, Fe and Co too low in energy beside many of their compounds, so one that has been made can seem unstable, most of all where that element is among its competing phases.", "r²SCAN can give a metal moments that are too large, or that the real one lacks, and can choose the wrong order."], "values": {"log_moment_slope_with_log_volume": 0.42, "hydrostatic_bulk_modulus_GPa": 159}, "structure": {"cell": {"a": 2.992, "c": 15.954}, "sites": [["Fe", "2a", 0, 0, 0], ["Fe", "4e", 0, 0, 0.4164], ["Au", "4e", 0, 0, 0.1863]], "relaxed_in": "r²SCAN", "starting_structure": "a calculated one from the Alexandria database"}, "ground_state": {"method": "r²SCAN", "program": "dft", "energy_above_hull_meV_per_atom": 29, "magnetic_order": "ferromagnetic"}, "notes_on_the_results": {"notes": ["With 2% less and more volume (steps of 0.02 in ln V), and the shape and atoms relaxed, in the same magnetic order, the pressure changes by +3.39 and −2.96 GPa, which is a bulk modulus of 159 GPa. Each 1% of volume changes a by 0.33% and c by 0.34%.", "The integral of the spin density's size, which is 1.94 μB per atom, changes by −0.78% when squeezed and by +0.90% when stretched, so d ln m/d ln V is 0.42. The net moment changes by −0.051 and +0.071 μB per formula unit.", "The remaining notes are on the crystal's structure and ground state.", "The crystal's relaxation began in space group Immm with 5 atoms in the primitive cell, and ended within 0.03 Å of the higher symmetry of space group I4/mmm."]}, "run_times": {"this_property": ["r²SCAN relaxation in a fixed cell, 8 runs (5 atoms, 1,600 k-points, spin-polarised): from 21 s (2 steps) to 63 s (4 steps) on 16 vCPUs (Intel Xeon), summing to 4.9 min."]}}